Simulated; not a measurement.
{"material": "amorphous In₅₆Sn₂₆Si₁₈ oxide", "nominal_atomic_percent": {"In": 20.59, "O": 63.24, "Si": 6.62, "Sn": 9.56}, "how_its_cells_were_made": "The learned potential PET-MAD-S 1.6 cooled 6 melts of about 99 atoms (starting temperature 3200 to 4000 K) at 70 to 89 K/ps, with its pressure corrected to DFT's, to 45% of their starting temperature, and then to 300 K in a few ps. VASP, in r²SCAN+rVV10 without spin, then relaxed each glass's atoms and volume at 0 K. Springs kept the hot anions from pairing. So fast a quench leaves more disorder than a real glass has, and the composition may really crystallise or unmix.", "cell": "Number 3 of 6. One cell's values scatter about the glass's.", "atoms_in_the_cell": {"In": 20, "O": 62, "Si": 7, "Sn": 9}, "structure": {"method": "A learned potential's quench, last relaxed in r²SCAN+rVV10 by our DFT code.", "cubic_cell_side_angstrom": 10.825, "positions_angstrom": {"In": [[6.36, 3.4, 7.34], [10.18, 3.03, 8.02], [7.38, 10.76, 6.6], [5.58, 0.29, 9.42], [9.08, 6.21, 7.04], [4.14, 8.49, 3.37], [2.4, 2.69, 6.13], [10.35, 6.3, 1.71], [0.35, 3.2, 0.77], [10.22, 10.28, 1.47], [6.9, 6.3, 1.24], [7.5, 7.86, 4.17], [4.49, 5.12, 5.07], [5.22, 1.31, 3.84], [0.03, 0.66, 5.14], [3.16, 5.36, 1.21], [8.2, 1.58, 3.11], [7.97, 8.46, 9.56], [2.61, 8.97, 8.5], [5.34, 8.1, 6.85]], "O": [[1.34, 10.58, 0.62], [1.8, 6.94, 7.62], [10.54, 5.11, 5.85], [9.83, 1.43, 0.7], [9.18, 8.24, 7.86], [3.7, 9.54, 6.83], [3.93, 2.71, 4.67], [1.9, 7.77, 10.04], [4.73, 7.21, 4.97], [2.68, 4.81, 5.99], [6.24, 3.95, 9.44], [5.06, 5.88, 0.37], [6.63, 9.62, 8.38], [10.11, 5.93, 8.79], [8.16, 10.38, 2.21], [7.77, 6.15, 5.51], [2.24, 8.9, 4.65], [6.22, 1.38, 7.57], [7.08, 0.95, 4.75], [10.68, 7.96, 5.88], [7.19, 6.47, 9.06], [3.4, 2.55, 7.94], [4.33, 10.37, 4.52], [3.12, 7.29, 1.96], [4.65, 1.98, 10.57], [6.94, 8.87, 5.83], [10.13, 1.85, 3.58], [7.09, 8.33, 0.62], [9.82, 3.57, 10.06], [8.53, 3.81, 4.24], [10.75, 10.17, 3.54], [9.34, 7.48, 3.31], [3.56, 1.69, 2.45], [10.38, 4.37, 2.38], [9.59, 1.17, 8.64], [3.24, 4.74, 9.68], [9.1, 10.1, 10.4], [3.58, 10.4, 9.79], [3.53, 9.89, 1.8], [2.07, 0.56, 5.67], [4.46, 7.55, 8.61], [0.13, 2.51, 6.15], [8.39, 4.18, 7.74], [1.99, 2.27, 10.29], [1.18, 6.5, 3.89], [9.5, 10.32, 6.26], [1.05, 5.48, 0.37], [8.86, 6.5, 0.32], [5.24, 5.19, 7.23], [0.4, 8.28, 1.73], [6.44, 2.26, 2.32], [5.9, 10.66, 0.73], [6.24, 3.99, 5.15], [1.63, 3.12, 4.11], [2.19, 3.55, 1.71], [6.17, 8.84, 2.86], [3.91, 4.57, 3.07], [7.57, 4.31, 0.78], [0.78, 9.66, 7.76], [1.25, 3.98, 8.45], [6.86, 5.87, 3.27], [7.49, 1.49, 10.2]], "Si": [[7.4, 4.9, 4.49], [3.0, 3.14, 3.15], [10.3, 9.11, 7.06], [2.6, 3.26, 9.13], [9.04, 0.92, 10.13], [6.81, 9.65, 1.55], [3.03, 10.11, 5.45]], "Sn": [[6.35, 2.8, 0.38], [0.31, 8.3, 3.87], [8.44, 4.97, 9.8], [1.23, 5.94, 9.27], [1.37, 6.24, 5.84], [5.14, 5.73, 9.16], [10.54, 3.74, 4.28], [3.16, 0.8, 0.6], [2.21, 8.74, 0.9]]}}, "density": {"method": "The volume that VASP's r²SCAN+rVV10 gave after the learned potential's quench.", "known_error": "It was 4% from the measured density (root mean square) in 45 oxide glasses and dense films.", "g_per_cm3": 5.96}, "thermal_conductivity": {"method": "Calculated by the harmonic theory of Allen and Feldman, in r²SCAN+rVV10 without spin, by our plane-wave PAW DFT code. That relaxed the cell's atoms again at its volume, to 0.003 eV/Å, and found its force constants by perturbation theory, at 500 eV and Γ. They were interpolated to 4×4×4 wavevectors, with the long-ranged forces of the Born charges. A mode's diffusivity sums its couplings to the others by the heat flux, and we gave that sum's delta function a Gaussian's standard deviation of 1.1 meV, which is four spacings of the lower half of the modes. The modes have Bose–Einstein statistics, and the structure is frozen at every temperature. Anharmonicity, the long free paths of sound waves, any electrons' heat and a film's interfaces are left out.", "known_error": "It usually reads low, and it failed its check on films. For about 55 bulk oxide glasses at room temperature, it gave a median 0.8 of the measured value, and 0.65 to 1.1 for eight in ten. About a quarter of those were measured as diffusivities, which we multiplied by our own heat capacities. For 19 oxide and nitride films the median was 0.8 too, but that range was 0.5 to 1.6, and it predicted the changes between one laboratory's films no better than assuming none. In–Zn and In–Ga–Zn oxides read 0.45 to 0.75, and no oxide of Hf or Zr could be checked. Other temperatures are nearly unchecked, and the cold values can be much lower still, as Si₃N₄'s was at 100 K.", "at_300_k_w_per_m_k": 0.694, "along_x_y_and_z_at_300_k_w_per_m_k": [0.662, 0.686, 0.735], "by_temperature_w_per_m_k": {"100 K": 0.405, "150 K": 0.524, "200 K": 0.602, "250 K": 0.656, "300 K": 0.694, "400 K": 0.741, "500 K": 0.767, "600 K": 0.782}}, "dielectric_response": {"method": "Perturbation theory in r²SCAN+rVV10 by our DFT code, on a shifted 2×2×2 mesh, with the ions' part from the harmonic modes at Γ. One soft mode can dominate that part in a cell.", "known_error": "These weren't themselves checked against measurements. In 356 oxide cells both constants were a median 2% above those of a method in VASP, whose static constant erred by about 25% against measured oxides. That one was 1.6 to 1.8 times too high for five of nine films with much La or Zr, and only 0.4 to 0.6 of the four highest measured constants, those of Nb₂O₅, SrTa₂O₆, LaLuO₃ and a bismuth borate.", "electronic_dielectric_constant": 3.88, "static_dielectric_constant": 13.1, "mean_born_charges_e": {"In": 3.32, "O": -2.02, "Si": 3.31, "Sn": 3.94}}, "run_times": ["r²SCAN+rVV10 relaxation, perturbation theory with a field and Allen–Feldman sums in our DFT code (98 atoms): 430 s on 16 vCPUs (AMD EPYC)."]}